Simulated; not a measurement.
{"formula": "Cs2TlInCl4", "space_group": "P2/m", "property": "effective masses", "method": {"name": "r²SCAN+rVV10 without spin–orbit coupling or phonons, as the bare bands' conductivity masses, averaged over each edge's carriers at 300 K", "program": "The DFT code and BoltzTraP2 26.3.1", "known_error": "In our tests against HSE06 with spin–orbit coupling, r²SCAN's mean masses were 8% off for the electrons of 12 semiconductors and 13% off for the holes of nine, which were mostly too light."}, "notes": ["A carrier's mass is the harmonic mean over directions.", "The distance to the next band is the least at one k-point, among the states within 0.1 eV of the edge.", "Spin–orbit coupling on its heavy atoms can change the masses markedly.", "Coordinates of k are in the reciprocal axes of the conventional cell.", "The remaining notes are on the crystal's structure and ground state.", "Without spin–orbit coupling, the gap in r²SCAN+rVV10 of a halide of Tl or Pb is typically about 10% too narrow.", "With spin–orbit coupling a gap in r²SCAN+rVV10 is usually too narrow, so it needn't be nearer the real one than the gap without."], "values": {"electron_mass_mₑ": 0.53, "electron_masses_by_direction_mₑ": {"along b": 0.48, "along c": 0.49, "normal to the bc plane": 0.63}, "electron_density_of_states_mass_mₑ": 0.51, "effective_density_of_conduction_states_at_300_K_per_cm3": 9.2e+18, "conduction_bottom_at": "zone-boundary point k = (0.5, 0, 0)", "distance_to_the_next_conduction_band_eV": 0.55, "hole_mass_mₑ": 2.9, "hole_masses_by_direction_mₑ": {"along b": 2.2, "at 8° from c": 3.2, "at 8° from the normal to the bc plane": 3.9}, "hole_density_of_states_mass_mₑ": 3.2, "effective_density_of_valence_states_at_300_K_per_cm3": 1.5e+20, "valence_top_at": "zone-boundary point k = (0.5, 0.5, 0)", "distance_to_the_next_valence_band_eV": 0.74}, "structure": {"cell": {"a": 8.021, "b": 4.721, "c": 8.172, "beta": 109.88}, "sites": [["Cs", "1a", 0, 0, 0], ["Cs", "1f", 0, 0.5, 0.5], ["Tl", "1e", 0.5, 0.5, 0], ["In", "1g", 0.5, 0, 0.5], ["Cl", "2m", 0.2735, 0, 0.7573], ["Cl", "2n", 0.2742, 0.5, 0.2586]], "relaxed_in": "r²SCAN+rVV10", "starting_structure": "a calculated one from the Alexandria database"}, "ground_state": {"method": "r²SCAN+rVV10", "program": "dft", "energy_above_hull_meV_per_atom": 91, "magnetic_order": "none"}, "run_times": {"this_property": ["r²SCAN+rVV10 single point with band energies, 5 runs (8 atoms, 32 k-points): from 9 s (bands at 63 k-points) to 22 s (bands at 161 k-points) on 16 vCPUs (Intel Xeon), summing to 72 s.", "BoltzTraP2, band interpolation and Boltzmann transport (8 atoms, 2 bands, 473 irreducible k-points): 7 s on 4 vCPUs (AMD EPYC).", "Together these used 20 vCPU-minutes."]}}